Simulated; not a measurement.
{"property": "migration barrier of a dopant or an impurity", "host": "Al2O3", "host_structure": "θ-phase", "guest": "Sb", "defect": "interstitial Sb", "charge": -1, "unpaired_electrons": 0, "choice_of_charge": "A rough first look in r²SCAN tried the charges +5, +3, +1 and −1. This one was taken as the lowest of those over part of the gap. It needn't be the stable one at a given Fermi level.", "definition": "The highest point of the lowest path that was found on which the guest can travel without end in at least one direction, counted from the defect's lowest form (a form is a relaxed local minimum), at a fixed charge and spin. As for diffusion in equilibrium, the path needn't pass through that form, though a guest that starts there has to get out of it first. The guest may take a host atom's site while that atom stays beside it (within 3.3 Å for the lowest form, unless the path has a lower one, and about 4.7 Å on the way, or 0.3 Å more in the larger cell). It leaves out the energy to form the defect, and any trapping at others.", "method": "Plane-wave PAW DFT in our DFT code, on the host's r²SCAN lattice, with the supercell fixed and all atoms free. Forms were relaxed from many starts and joined by climbing-image elastic bands, in r²SCAN at 420 eV, in 100 sites with one mean-value k-point. The search then went on from its low forms and hops in 240 sites with the Γ point. In all it took 190 relaxations and 142 bands in r²SCAN. r²SCAN's barrier is from single points on the deciding structures, at 520 eV with one mean-value k-point. HSE06's adds to each of those the change from r²SCAN to HSE06 in the 100-site cell, where both relaxed the forms and the bands. HSE06 had no search of its own. The barrier has no spin polarisation. Single points at 420 eV, with the searches' k-points, then tested the lowest form and the highest saddle against r²SCAN's triplet and, if that lay under 2.5 eV above, against a start with opposite spins. Warnings about magnetism can come from those. A charged cell has a uniform background, and no correction, which would nearly cancel in a barrier. There is no zero-point, thermal, spin–orbit or added dispersion term.", "known_errors": "Against measured barriers of interstitials, r²SCAN missed 13 in covalent semiconductors, mostly silicon, by 0.11 eV on average (at worst 0.75 too low); 5 of H, Li and He in TiO₂, SnO₂ and In₂O₃ by 0.42 eV on average (at worst 1.15 too low); and 10 loosely measured ones, most in nitrides, by 0.43 eV on average (at worst 1.15 too low). HSE06 did about as well. None was of a halogen or in HfO₂, ZrO₂ or Al₂O₃, and a measured barrier can include trapping or be along a harder direction. The search can miss a lower form or path. A second one, with other random starts and twice the effort, moved 3 of 97 barriers by over 0.1 eV. VASP, on the same structures, came within 0.02 eV of 18 r²SCAN barriers of closed-shell defects in hosts with a gap, on average, and 0.11 at worst.", "migration_barrier_eV": {"r2SCAN": 0.31, "HSE06": 0.32}, "r2SCAN_barrier_is_for_travel": "along [0 1 0]", "directions": {"about": "These are r²SCAN's as relaxed, and those by extent count from form A. Directions and planes are in the conventional cell, and stand for their equivalents, which together may span more dimensions than one path does. All but the lowest had a lighter search, and so are upper bounds.", "r2SCAN_barriers_by_extent_of_travel_eV": {"along [0 1 0]": 0.31}}, "path": {"about": "Structures and energies here are r²SCAN's as relaxed, before the final single points, and energies count from form A. A letter stands for all of a form's copies by symmetry, and a hop may be taken either way. Up to five of the lowest forms are listed, with those on the path. Other atoms than those named may lie well off their sites.", "forms": {"A": {"r2SCAN_energy_eV": 0.0, "is": "Sb between the sites. Nearest to the guest are 1 O at 1.99 Å and 1 Al at 2.38 Å."}, "B": {"r2SCAN_energy_eV": 0.22, "is": "Sb 0.4 Å from a site of O, with a displaced O atom 1.9 Å from it. Nearest to the guest are 1 O at 1.88 Å."}, "C": {"r2SCAN_energy_eV": 0.35, "is": "Sb between the sites. Nearest to the guest are 2 O at 2.17 Å, 4 Al at 2.45 to 2.55 Å and 1 O at 2.70 Å."}, "D": {"r2SCAN_energy_eV": 0.35, "is": "Sb between the sites. Nearest to the guest are 2 O at 2.20 to 2.27 Å, 1 Al at 2.36 Å, 2 O at 2.50 Å and 2 Al at 2.64 Å."}, "E": {"r2SCAN_energy_eV": 0.36, "is": "Sb between the sites. Nearest to the guest are 2 O at 2.13 Å and 4 Al at 2.52 to 2.59 Å."}}, "hops": [{"hop": 1, "between": ["A", "A"], "largest_moves": "Sb by 1.6 Å", "r2SCAN_energies_along_it_eV": [0.0, 0.13, 0.31, 0.13, 0.0], "is_the_highest": true}], "a_sequence_of_hops_that_repeats": [1], "at_the_highest_saddle": "Nearest to the guest are 2 O at 2.11 Å and 2 Al at 2.39 Å."}, "r2SCAN_as_relaxed_by_sites_in_the_supercell_eV": {"100": 0.33, "240": 0.31, "100, for the larger cell's form and saddle": 0.3}, "structures": {"about": "The cells are the host's r²SCAN ones. The atoms are those within 4.5 Å of the guest, in Å from it, as r²SCAN relaxed them. The saddle needn't lie beside the lowest form.", "space_group": "C2/m (12)", "conventional_cell_ang": [[11.807, 0.0, 0.0], [0.0, 2.909, 0.0], [-1.365, 0.0, 5.451]], "supercell_ang": [[2.729, 8.728, -10.903], [2.729, -8.728, -10.903], [-13.171, 0.0, 5.451]], "lowest_form": ["Sb 0.00 0.00 0.00", "O -1.63 -0.02 1.13", "Al -1.48 -0.02 -1.87", "O 1.97 1.41 -0.73", "O 1.97 -1.46 -0.73", "Al 1.86 1.37 1.13", "Al 1.86 -1.40 1.12", "O 0.12 -0.02 -2.68", "Al -1.34 1.56 2.00", "Al -1.34 -1.59 2.00", "Al 2.16 -0.02 -1.92", "O 0.59 1.48 2.53", "O 0.59 -1.52 2.52", "O -2.33 1.47 -1.50", "O -2.32 -1.51 -1.50", "O -0.96 2.92 0.73", "Al -1.21 2.75 -1.01", "O -0.95 -2.95 0.72", "Al -1.21 -2.80 -1.02", "O 2.91 -0.02 1.51", "O 0.08 2.84 -2.33", "O -1.36 -0.02 3.42", "O 0.07 -2.88 -2.33", "Al 0.45 -0.02 3.86", "Al -3.71 -0.02 1.17", "O -3.16 1.61 1.61", "Al 1.95 2.90 -1.75", "O -3.16 -1.65 1.61", "Al 1.95 -2.94 -1.75", "O 2.11 1.43 -3.20", "Al 0.29 1.41 -3.84", "O 2.11 -1.47 -3.20", "Al 0.29 -1.45 -3.84", "O 3.92 -0.02 -1.53", "O 2.83 2.84 1.45", "O 2.83 -2.88 1.44", "O -4.32 -0.02 -0.52"], "highest_saddle": ["Sb 0.00 0.00 0.00", "O 1.77 -0.63 -0.97", "O -1.77 0.63 0.97", "Al -1.66 0.70 -1.57", "Al 1.66 -0.70 1.57", "Al 1.52 2.06 1.02", "Al -1.52 -2.06 -1.02", "O -1.50 -2.24 0.77", "O 1.50 2.24 -0.77", "O 0.27 -0.78 2.70", "O -0.27 0.78 -2.70", "Al -1.79 -0.83 2.02", "Al 1.79 0.83 -2.02", "O -2.64 -0.75 -1.52", "O 2.64 0.75 1.52", "O 0.26 2.16 2.41", "O -0.26 -2.16 -2.41", "Al -1.61 2.19 1.85", "Al 1.61 -2.19 -1.85", "O -2.55 2.19 -1.46", "O 2.55 -2.19 1.46", "O -1.73 0.68 3.34", "O 1.73 -0.68 -3.34", "O -1.21 3.59 0.61", "O 1.21 -3.59 -0.61", "Al 0.08 0.68 3.88", "Al -0.08 -0.68 -3.88", "O -3.57 -0.84 1.59", "O 3.57 0.84 -1.59", "Al -1.56 3.60 -1.11", "Al 1.56 -3.60 1.11", "O -1.75 -2.24 3.26", "O 1.75 2.24 -3.26", "O -0.28 3.64 -2.38", "O 0.28 -3.64 2.38", "O -3.45 2.26 1.51", "O 3.45 -2.26 -1.51", "Al -1.60 -3.70 1.79", "Al 1.60 3.70 -1.79", "Al -4.21 0.72 1.13", "Al 4.21 -0.72 -1.13", "Al 0.11 -2.19 3.88", "Al -0.11 2.19 -3.88"]}, "warnings_in_any_run_including_those_set_aside": {"cutoff_below_recommended": "The cutoff of 420 eV is below the recommended 500 eV.", "neb_end_point": "The last end point is at least 0.047 eV higher than another geometry on the same side of the energy maximum, so the barrier from this end point is underestimated.", "barrier_in_doubt": "The path is highest at an end point, so it has no barrier, to the accuracy of force_tolerance."}, "run_times": ["a first look at one charge, with several r²SCAN relaxations side by side, in our DFT code (101 atoms): 172 s on 16 vCPUs (AMD EPYC).", "a stretch of the search, which is many r²SCAN relaxations and elastic bands, in our DFT code, 4 runs (101 to 241 atoms): 1,463 to 6,488 s each on 16 vCPUs (AMD EPYC, Intel Xeon).", "r²SCAN single point, in our DFT code, 2 runs (101 atoms): 15 to 21 s each on 16 vCPUs (AMD EPYC).", "r²SCAN single point, at the higher cutoff and on the finer mesh, in our DFT code, 2 runs (241 atoms): 29 to 34 s each on 16 vCPUs (AMD EPYC).", "relaxations in r²SCAN and then in HSE06, in our DFT code (101 atoms): 62 s on 16 vCPUs (AMD EPYC).", "elastic bands in r²SCAN and then in HSE06, with their ends' relaxations, in our DFT code (101 atoms): 321 s on 16 vCPUs (AMD EPYC).", "HSE06 single point, in our DFT code (101 atoms): 33 s on 16 vCPUs (AMD EPYC).", "r²SCAN single points that test a closed shell against spin-polarised states, in our DFT code, 3 runs (101 to 241 atoms): 40 to 93 s each on 16 vCPUs (AMD EPYC)."]}